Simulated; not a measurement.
{"property": "hyperfine couplings of a paramagnetic defect, as ESR and ENDOR would see them", "host": "β-Si₃N₄", "formula": "Si3N4", "defect": "P on a site of Si next to a vacancy of N", "symbol": "P_Si–v_N", "charge": -1, "spin_S": "1/2", "lies_on": "site 2 of N's 2 kinds (3 Si at a mean 1.74 Å in the crystal)", "method": "Every coupling is calculated by DFT, and not measured, in the plane-wave PAW program VASP 6.6.1 (a patched build), with the tensors as in Szász, Hornos, Marsman and Gali (Phys. Rev. B 88, 075202). Each is under its method's name: the screened hybrid HSE06; DD-PBE0, an unscreened hybrid with a share of 1/ε∞ = 0.248 of exact exchange (with ε∞ from r²SCAN in our DFT code); the meta-GGA r²SCAN; or the GGA PBEsol. With less exact exchange a trapped carrier tends to spread further. The cell has 168 sites, on r²SCAN's lattice from our DFT code, with the Γ point alone, a cutoff of 400 eV and the PAW files N, P_GW and Si_GW. The starting structure and the spin came from an earlier search over sites, shapes and spins, in r²SCAN and HSE06 in our DFT code. HSE06 relaxed it at that spin, aiming at forces under 0.05 eV/Å. Each method was then made self-consistent at that one structure and spin, from HSE06's orbitals. The contact term includes VASP's perturbative term for the core's polarisation at N, which VASP finds with a GGA's potential in every method. It leaves out the frozen core's polarisation at P and Si. The calculation is scalar-relativistic, with no spin–orbit coupling, and so has no g shift and no orbital term. It has no vibrations either. Nuclear spins, moments and abundances are from EasySpin's table, after Stone (IAEA INDC(NDS)-0658 and 0650).", "lab_check": "For nuclei other than transition-metal guests' own, the method passed its check against 73 measured couplings of 45 centres: HSE06's median error in a coupling's size was 7%, with 65 within 30%. DD-PBE0's was 7%, r²SCAN's 10% and PBEsol's 19%. HSE06's median error in 16 measured quadrupole couplings' sizes was 8%, and 58 of 71 centres had the point group of their source's model. Signs weren't checked, and many of the measured values were read from abstracts or from others' tables. Another 8 measured centres have no finished calculation.", "known_error": "In tests in HSE06 on a few centres, the largest coupling of the atom with the most spin changed by up to 7% in a cell twice as large (5 centres, in SiC, AlN, Si₃N₄ and HfO₂), by up to 3% with a higher cutoff and finer grids (9 centres), and by under 1% when relaxed further (10). In the first two of those tests, weaker couplings changed by up to 11% and 6%. All of those were at the Γ point. For five more centres in smaller cells of InGaZnO₄, In₂O₃ and ZnO, three of them at a mean-value point, the higher cutoff and finer grids changed none by over 4%. In narrower gaps the spin reaches further, and the errors are larger: for Se⁺ in Si, in PBEsol, 512 sites on a mesh changed the nearest Si's coupling by about 20%, and a weaker one by over a factor of two. Each PAW file was tested on a few small radicals or free ions, against all-electron X2C in PySCF in the same functional, with the coupling's operator by our own code. Each isotope below has VASP's error in a for the worst test with s-like spin, and for the worst with pure p or d spin, whose a comes from polarisation alone, where there was such a test. Those errors are percentages of the all-electron HSE06 value, and a positive one lies on the side away from zero. With p or d spin, much of r²SCAN's and PBEsol's difference from HSE06 in a is this error in the core's treatment, so b and the atoms' spins compare the functionals more fairly. The field gradients weren't tested in that way. Quadrupole couplings of B, Zn, Ga, Ge and In may be somewhat off. Searching 61 defects again, with three times the random moves, found a lower state at 7 of their 183 stable charges (4%).", "definitions": "Couplings are for H = S·A·I, with the state's whole spin S, and include the sign of the isotope's magnetic moment. The isotropic part a is the contact term. The axial part b is half of the dipolar principal value of largest size, so an axial tensor has a + 2b along its axis and a − b across it. At g = 2, 28.0 MHz splits a line by 1 mT. Vzz is the electric field gradient's principal value of largest size, and η is |Vxx − Vyy|/|Vzz|. In the methods other than HSE06, b and Vzz are from the principal values whose axes lie nearest to HSE06's. An atom's spin is the net spin, in electrons, of all the space that is nearer to it than to any other atom, so a vacancy's is shared among its neighbours. The parts by angular momentum are those within its PAW sphere, which misses much of a diffuse orbital and can take in some of a neighbour's. Places are in Å from the defect's middle. They and the axes are in the Cartesian frame of the primitive cell below. A small v is a vacancy.", "notes": ["In the search this charge was never the lowest, at any Fermi level in the gap, so it would be seen only out of equilibrium, as after light or irradiation."], "structure_in_HSE06": {"in_words": "One P lies on a 4-fold site of Si, with 3 N at 1.74 to 1.78 Å. A 3-fold site of N is empty, 1.63 Å from the P. Of the host's other atoms, these have drawn together: Si–Si from 3.05 to 2.56 Å.", "atoms_as_element_x_y_z_spin": ["P 0.02 -0.45 0.68 0.22", "Si -0.14 1.95 -0.79 0.20", "Si -0.02 -0.30 -2.00 0.20", "N 1.38 -1.52 0.86 0.01", "N -1.37 -1.51 0.82 0.03", "N -0.03 0.36 2.26 0.04"]}, "spin_on_all_atoms_by_element": {"HSE06": {"N": 0.29, "P": 0.22, "Si": 0.49}, "DD-PBE0": {"N": 0.29, "P": 0.22, "Si": 0.49}, "r²SCAN": {"N": 0.29, "P": 0.22, "Si": 0.49}, "PBEsol": {"N": 0.3, "P": 0.21, "Si": 0.48}}, "isotopes": {"³¹P": {"I": "1/2", "γ/2π_MHz/T": 17.251, "natural_abundance_percent": 100.0, "tests_on_radicals": {"with s-like spin": {"all_electron_a_in_HSE06_MHz": 1159, "VASP's_error_percent": {"HSE06": 2, "r²SCAN": -4, "PBEsol": 3}}, "with pure p spin": {"all_electron_a_in_HSE06_MHz": 131, "VASP's_error_percent": {"HSE06": 14, "r²SCAN": -21, "PBEsol": 31}}, "VASP's_error_in_b_in_HSE06_percent": -1}}, "²⁹Si": {"I": "1/2", "γ/2π_MHz/T": -8.465, "natural_abundance_percent": 4.6832, "tests_on_radicals": {"with s-like spin": {"all_electron_a_in_HSE06_MHz": -416, "VASP's_error_percent": {"HSE06": 1, "r²SCAN": -5, "PBEsol": 2}}, "with pure p spin": {"all_electron_a_in_HSE06_MHz": -145, "VASP's_error_percent": {"HSE06": 3, "r²SCAN": -15, "PBEsol": 8}}, "VASP's_error_in_b_in_HSE06_percent": -1}}, "¹⁴N": {"I": "1", "γ/2π_MHz/T": 3.078, "Q_barn": 0.02044, "natural_abundance_percent": 99.632, "tests_on_radicals": {"with s-like spin": {"all_electron_a_in_HSE06_MHz": 127, "VASP's_error_percent": {"HSE06": 2, "r²SCAN": 13, "PBEsol": 5}}, "with pure p spin": {"all_electron_a_in_HSE06_MHz": 26.2, "VASP's_error_percent": {"HSE06": 6, "r²SCAN": 67, "PBEsol": 22}}, "VASP's_error_in_b_in_HSE06_percent": 3}}}, "about_the_shells": "No symmetry was imposed on the runs. The approximate point group has those of the crystal's operations that keep the nearby atoms within 0.07 Å (0.2 Å in a flexible network, if its bonds match), and the main spins and their couplings within 15%, in HSE06 or on a mesh if one was run. Spins and tensors are averaged over it, since the supercell and its k-point often have less symmetry than the defect. Where they split like nuclei by more than that, the group found is too low. A shell is the nuclei of one element that lie about as far from the defect's middle and whose principal values match within about 5% of the largest, by symmetry or by chance. Its values are their mean, and its place, neighbours and axis are those of one of them. Only the defect's own atoms, those with the most spin and the most strongly coupled are given, and none that lies nearly as close to the defect's image in the next cell. The values are for one frozen structure, whose spin can be gathered on fewer atoms than ESR finds. A real centre that hops or tunnels between like distortions shows their average, and one on another of the host's sites may differ.", "approximate_point_group": "C1", "shells": [{"nucleus": "³¹P", "count": 1, "role": "the defect's own and the one with the most spin in HSE06", "place_Å": "0.02 -0.45 0.68", "neighbours": "3 N at 1.74 to 1.78 Å", "spin_on_each_atom": {"HSE06": 0.223, "DD-PBE0": 0.223, "r²SCAN": 0.218, "PBEsol": 0.215}, "spin_in_its_sphere_in_HSE06": {"s": -0.006, "p": 0.055, "d": 0.045}, "isotropic_a_MHz": {"HSE06": -170, "DD-PBE0": -174, "r²SCAN": -153, "PBEsol": -109}, "axial_b_MHz": {"HSE06": 50.2, "DD-PBE0": 50.2, "r²SCAN": 52.8, "PBEsol": 47.3}, "principal_values_in_HSE06_MHz": [-229, -211, -69.5], "axis_of_b_in_HSE06": "0.20 0.75 0.63"}, {"nucleus": "²⁹Si", "count": 1, "place_Å": "-0.02 -0.30 -2.00", "from_the_nearest_atom_with_the_most_spin_Å": 2.69, "neighbours": "3 N at 1.80 to 1.81 Å", "spin_on_each_atom": {"HSE06": 0.2, "DD-PBE0": 0.201, "r²SCAN": 0.2, "PBEsol": 0.19}, "spin_in_its_sphere_in_HSE06": {"s": 0.045, "p": 0.052, "d": 0.01}, "isotropic_a_MHz": {"HSE06": -425, "DD-PBE0": -425, "r²SCAN": -424, "PBEsol": -405}, "axial_b_MHz": {"HSE06": -20.7, "DD-PBE0": -20.7, "r²SCAN": -20.9, "PBEsol": -18.4}, "principal_values_in_HSE06_MHz": [-466, -406, -402], "axis_of_b_in_HSE06": "-0.12 0.09 0.99"}, {"nucleus": "²⁹Si", "count": 1, "place_Å": "-0.14 1.95 -0.79", "from_the_nearest_atom_with_the_most_spin_Å": 2.82, "neighbours": "3 N at 1.78 to 1.83 Å", "spin_on_each_atom": {"HSE06": 0.198, "DD-PBE0": 0.198, "r²SCAN": 0.201, "PBEsol": 0.186}, "spin_in_its_sphere_in_HSE06": {"s": 0.043, "p": 0.053, "d": 0.007}, "isotropic_a_MHz": {"HSE06": -402, "DD-PBE0": -402, "r²SCAN": -409, "PBEsol": -375}, "axial_b_MHz": {"HSE06": -20.0, "DD-PBE0": -20.0, "r²SCAN": -20.6, "PBEsol": -18.0}, "principal_values_in_HSE06_MHz": [-442, -382, -382], "axis_of_b_in_HSE06": "-0.31 0.89 -0.34"}, {"nucleus": "²⁹Si", "count": 1, "place_Å": "-2.19 -1.99 -3.57", "from_the_nearest_atom_with_the_most_spin_Å": 5.03, "neighbours": "4 N at 1.73 to 1.74 Å", "spin_on_each_atom": {"HSE06": 0.014, "DD-PBE0": 0.014, "r²SCAN": 0.014, "PBEsol": 0.015}, "spin_in_its_sphere_in_HSE06": {"s": 0.005, "p": 0.006, "d": 0.001}, "isotropic_a_MHz": {"HSE06": -48.5, "DD-PBE0": -48.2, "r²SCAN": -51.4, "PBEsol": -54.2}, "axial_b_MHz": {"HSE06": -2.49, "DD-PBE0": -2.5, "r²SCAN": -2.58, "PBEsol": -2.44}, "principal_values_in_HSE06_MHz": [-53.5, -46.1, -45.9], "axis_of_b_in_HSE06": "0.37 0.12 0.92"}, {"nucleus": "²⁹Si", "count": 1, "place_Å": "-2.20 -2.02 2.25", "from_the_nearest_atom_with_the_most_spin_Å": 3.14, "neighbours": "4 N at 1.73 to 1.74 Å", "spin_on_each_atom": {"HSE06": 0.009, "DD-PBE0": 0.009, "r²SCAN": 0.01, "PBEsol": 0.011}, "spin_in_its_sphere_in_HSE06": {"s": 0.004, "p": 0.005}, "isotropic_a_MHz": {"HSE06": -35.0, "DD-PBE0": -34.8, "r²SCAN": -38.3, "PBEsol": -40.5}, "axial_b_MHz": {"HSE06": -1.86, "DD-PBE0": -1.87, "r²SCAN": -1.99, "PBEsol": -1.88}, "principal_values_in_HSE06_MHz": [-38.7, -33.3, -33.0], "axis_of_b_in_HSE06": "-0.36 -0.37 0.86"}, {"nucleus": "¹⁴N", "count": 1, "place_Å": "-1.41 -1.46 -2.12", "from_the_nearest_atom_with_the_most_spin_Å": 3.3, "neighbours": "3 Si at 1.72 to 1.81 Å", "spin_on_each_atom": {"HSE06": 0.047, "DD-PBE0": 0.047, "r²SCAN": 0.047, "PBEsol": 0.047}, "spin_in_its_sphere_in_HSE06": {"s": 0.01, "p": 0.019}, "isotropic_a_MHz": {"HSE06": 31.7, "DD-PBE0": 31.7, "r²SCAN": 33.4, "PBEsol": 31.0}, "core's_part_of_a_in_HSE06_MHz": -0.8, "axial_b_MHz": {"HSE06": 1.56, "DD-PBE0": 1.57, "r²SCAN": 1.59, "PBEsol": 1.51}, "principal_values_in_HSE06_MHz": [34.8, 30.3, 29.9], "axis_of_b_in_HSE06": "0.52 0.70 0.49", "quadrupole_coupling_eQVzz/h_MHz": {"HSE06": -2.28, "DD-PBE0": -2.28, "r²SCAN": -2.21, "PBEsol": -2.13}, "η_in_HSE06": 0.2}, {"nucleus": "²⁹Si", "count": 1, "place_Å": "1.59 4.54 -0.68", "from_the_nearest_atom_with_the_most_spin_Å": 5.4, "neighbours": "4 N at 1.72 to 1.74 Å", "spin_on_each_atom": {"HSE06": 0.009, "DD-PBE0": 0.009, "r²SCAN": 0.009, "PBEsol": 0.01}, "spin_in_its_sphere_in_HSE06": {"s": 0.003, "p": 0.004, "d": 0.001}, "isotropic_a_MHz": {"HSE06": -30.4, "DD-PBE0": -30.3, "r²SCAN": -32.4, "PBEsol": -34.3}, "axial_b_MHz": {"HSE06": -1.61, "DD-PBE0": -1.61, "r²SCAN": -1.68, "PBEsol": -1.59}, "principal_values_in_HSE06_MHz": [-33.7, -28.9, -28.8], "axis_of_b_in_HSE06": "-0.20 0.97 0.10"}, {"nucleus": "²⁹Si", "count": 1, "place_Å": "0.00 -0.54 3.71", "from_the_nearest_atom_with_the_most_spin_Å": 3.03, "neighbours": "4 N at 1.71 to 1.74 Å", "spin_on_each_atom": {"HSE06": 0.011, "DD-PBE0": 0.011, "r²SCAN": 0.012, "PBEsol": 0.012}, "spin_in_its_sphere_in_HSE06": {"s": 0.003, "p": 0.005, "d": 0.001}, "isotropic_a_MHz": {"HSE06": -29.5, "DD-PBE0": -29.3, "r²SCAN": -30.8, "PBEsol": -32.2}, "axial_b_MHz": {"HSE06": -1.87, "DD-PBE0": -1.87, "r²SCAN": -1.95, "PBEsol": -1.91}, "principal_values_in_HSE06_MHz": [-33.2, -27.6, -27.5], "axis_of_b_in_HSE06": "-0.19 0.77 -0.61"}], "agreement_between_methods": {"about": "Each is against HSE06. The overlap is 1 − Σ|s − s′|/Σ(|s| + |s′|) over all atoms, and is 1 where their spins are the same. The counts and the mean are over the shells above that have a principal value of 5 MHz or more in HSE06, and the mean is of the changes' sizes, in the principal value whose axis lies nearest to that of HSE06's largest. DD-PBE0 has nearly HSE06's share of exact exchange in this host, so their agreement is little test.", "DD-PBE0": {"overlap_of_the_atoms'_spins": 1.0, "shells_with_the_same_sign_of_a": "8 of 8", "same_strongest_shell": true, "mean_change_in_the_largest_principal_value_percent": 0}, "r²SCAN": {"overlap_of_the_atoms'_spins": 0.99, "shells_with_the_same_sign_of_a": "8 of 8", "same_strongest_shell": true, "mean_change_in_the_largest_principal_value_percent": 5}, "PBEsol": {"overlap_of_the_atoms'_spins": 0.97, "shells_with_the_same_sign_of_a": "8 of 8", "same_strongest_shell": true, "mean_change_in_the_largest_principal_value_percent": 11}}, "host_crystal": {"space_group": "P6_3/m", "primitive_cell_Å": ["0.0000 0.0000 -2.9061", "3.8027 -6.5865 0.0000", "-7.6055 0.0000 0.0000"], "supercell_matrix": [[0, 2, 1], [0, 1, -1], [-4, -1, 0]], "nearest_image_Å": 13.2}, "run_times": ["a rough start in PBEsol or PBEsol+U, an HSE06 relaxation, and the couplings in HSE06 and then in the three other methods, in VASP (167 atoms): 3,059 s on 16 vCPUs (AMD EPYC)."]}